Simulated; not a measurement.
{"formula": "Sr2Pt8Ge", "space_group": "Amm2", "property": "band gap", "method": {"name": "HSE06, without phonons or spin–orbit coupling", "program": "dft", "known_error": "In our tests HSE06 closed several narrow gaps, of up to 0.3 eV, and an optical one of 0.75 eV. A zero can also be false where the real crystal has a lower symmetry."}, "values": {"band_gap_eV": 0.0, "band_gap_with_spin_orbit_eV": null}, "structure": {"cell": {"a": 4.245, "b": 17.885, "c": 5.524}, "sites": [["Sr", "4d", 0, 0.1217, 0], ["Pt", "2a", 0, 0, 0.4974], ["Pt", "2b", 0.5, 0, 0.1614], ["Pt", "4d", 0, 0.2017, 0.4979], ["Pt", "4e", 0.5, 0.1131, 0.4968], ["Pt", "4e", 0.5, 0.2496, 0.7469], ["Ge", "2b", 0.5, 0, 0.7379]], "relaxed_in": "r²SCAN", "starting_structure": "a guess, made by putting other elements into another crystal's structure, and relaxing or resizing it with learned potentials"}, "ground_state": {"method": "r²SCAN", "program": "dft", "energy_above_hull_meV_per_atom": 0, "band_gap_eV": 0.0, "band_gap_with_spin_orbit_eV": 0.0, "magnetic_order": "none"}, "notes_on_the_results": {"notes": ["HSE06 with spin–orbit coupling wasn't run, since so plain a metal would have no gap with it either."]}, "run_times": {"this_property": ["HSE06 single point with band energies (11 atoms, 105 k-points, bands at 14 k-points): 60 s on 16 vCPUs (AMD EPYC)."]}}